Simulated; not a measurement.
{"material": "amorphous Si₉₁N₉ at 2.327 g/cm³", "family": "covalent amorphous films", "design": {"base": "Si", "second": "N", "second_percent": 9, "third": null, "third_percent": 0, "fourth": null, "fourth_percent": 0, "packing": 97}, "nominal_atomic_percent": {"N": 9.0, "Si": 91.0}, "method": "One cell of this glass, which learned potentials quenched from the melt and DFT then relaxed. One cell's values scatter about the glass's. Springs hindered gas molecules from forming while it was hot, and where there is Si they also hinder any O from bonding to C or H. The density is an input. So fast a quench leaves far more dangling bonds than a real film has, and the composition may really crystallise or unmix. VASP then calculated the cells in r²SCAN+rVV10 at one k-point, without spin. A cell counts as relaxed if no force is over 0.15 eV/Å. A learned potential proposes how the ions follow a strain or a field, and directions in which it slides are pinned. That can leave one cell's modulus a fifth too high. The moduli are Voigt's averages, an upper bound. Neighbours are counted within 0.4 Å of the sum of their covalent radii but not across four-membered rings, and their means are over the atoms other than hydrogen. The mean bond length averages each kind of bond's median, and leaves out bonds to hydrogen. The formation energy is from the elements' crystals and molecules, whose runs had their own cutoff and k-meshes, with no correction. The electrons' responses are plain r²SCAN's. The spectrum is of independent electrons on a finer mesh, with the empty bands raised by HSE06's shift. The index is at 633 nm, from ε∞ in a finite field, with that spectrum's dispersion. A defect's absorption can pull a cell's index below √ε∞.", "check_against_measurements": {"summary": "Against measurements on deposited films, at their measured densities, this method's mean error, and its root-mean-square error in a change, were: Young's modulus 15% high and 31% (9 cases, and 4 with no value); index 31% high and 76% (10 cases, and 7 with no value); dielectric constant κ 4% low and 23% (13 cases, and 1 with no value). Over amorphous materials of all sorts, they were 1% high and 2% for 50 bond lengths, and 1% high and 13% for 53 coordination numbers. The index did no better than predicting no change. No formation energy or thermal conductivity was compared.", "properties": {"Young's modulus": {"bar": "missed, with an error in a change of 31%, against a bar of 22% and 143% for predicting no change", "least_change_taken_as_resolved": "37%"}, "dielectric constant κ": {"bar": "missed, with an error in a change of 23%, against a bar of 15% and 40% for predicting no change", "least_change_taken_as_resolved": "27%"}, "mean bond length": {"bar": "missed, with an error in a change of 2.7% among films, against a bar of 2% and 22% for predicting no change", "least_change_taken_as_resolved": "4%"}, "mean coordination number": {"bar": "missed, with an error in a change of 13% (15% among films), against a bar of 10% and 69% for predicting no change", "least_change_taken_as_resolved": "17%"}}, "failed": {"refractive index": "an error in a change of 76%, against a bar of 3.5% and 18% for predicting no change"}}, "doubts": ["Its gap in r²SCAN is under 0.25 eV on the spectrum's finer mesh, and defect levels often inflate such a cell's ε∞, which here is 17.1."], "atoms_in_the_cell": {"N": 8, "Si": 90}, "density_g_per_cm3": 2.327, "youngs_modulus_gpa": 119.308, "mean_coordination": 3.878, "mean_bond_length_angstrom": 2.286, "formation_energy_ev_per_atom": 0.112, "pressure_gpa": -0.208, "bulk_modulus_gpa": 75.685, "shear_modulus_gpa": 48.214, "electronic_dielectric_constant": 17.056, "hse06_gap_between_levels_at_gamma_ev": 0.399, "failures": [], "structure_from_the_learned_potential": {"cubic_cell_side_angstrom": 12.35, "positions_angstrom": {"N": [[5.549, 3.605, 11.631], [2.285, 3.741, 10.183], [11.828, 11.963, 11.481], [9.454, 5.524, 10.55], [4.005, 3.265, 8.046], [2.636, 5.751, 8.044], [6.742, 3.061, 9.147], [4.704, 5.323, 9.707]], "Si": [[7.976, 4.511, 2.264], [2.514, 1.975, 10.244], [6.264, 1.497, 9.8], [1.722, 2.282, 3.695], [12.181, 3.816, 6.786], [3.306, 9.289, 4.613], [7.426, 9.364, 10.959], [4.001, 2.346, 3.094], [0.394, 6.415, 10.542], [9.774, 3.887, 10.046], [5.916, 0.734, 6.246], [0.107, 11.214, 10.031], [11.643, 2.829, 8.836], [6.183, 2.049, 12.144], [2.691, 6.992, 4.842], [10.446, 1.368, 4.108], [5.905, 7.278, 6.712], [1.803, 2.96, 5.897], [8.61, 0.837, 2.701], [1.299, 6.833, 8.366], [10.598, 10.793, 6.4], [7.096, 4.295, 4.459], [10.008, 2.465, 11.977], [4.193, 1.67, 8.753], [8.165, 2.496, 1.096], [1.383, 9.702, 5.815], [5.714, 10.588, 9.732], [2.726, 10.083, 2.409], [3.788, 6.062, 6.705], [3.34, 6.552, 2.688], [9.696, 1.436, 8.097], [5.404, 9.392, 5.827], [8.262, 9.492, 0.811], [6.551, 7.273, 11.507], [9.55, 6.369, 6.578], [0.345, 11.709, 5.846], [5.424, 2.713, 4.983], [1.997, 8.066, 1.377], [11.907, 6.124, 6.94], [12.146, 8.556, 4.322], [9.221, 12.003, 9.47], [4.756, 4.813, 0.285], [8.289, 3.24, 8.36], [3.233, 4.323, 1.953], [9.392, 11.482, 1.259], [0.614, 4.026, 10.598], [0.899, 3.754, 2.067], [4.369, 10.074, 7.82], [0.793, 0.936, 9.068], [11.046, 10.373, 2.485], [1.706, 0.846, 6.948], [9.22, 8.617, 9.586], [7.787, 5.921, 10.043], [4.638, 10.901, 1.254], [12.3, 2.714, 0.188], [2.017, 9.803, 10.312], [3.877, 12.311, 7.167], [0.739, 11.445, 2.225], [12.022, 8.338, 1.894], [7.498, 0.031, 4.696], [6.69, 6.598, 4.631], [6.542, 6.01, 1.172], [9.018, 7.23, 4.458], [9.449, 0.399, 5.999], [0.415, 6.433, 4.839], [7.057, 12.144, 8.531], [10.392, 6.954, 10.936], [9.777, 5.984, 2.545], [3.341, 4.516, 9.037], [11.701, 4.952, 3.391], [7.968, 7.225, 8.08], [2.878, 0.642, 12.052], [9.906, 9.473, 4.515], [8.741, 4.214, 6.16], [6.102, 4.33, 10.121], [10.683, 3.487, 5.012], [0.258, 0.527, 3.885], [10.145, 0.124, 11.602], [0.595, 0.375, 0.259], [6.388, 9.549, 2.278], [2.162, 9.071, 8.037], [10.623, 10.307, 8.734], [9.996, 7.633, 0.868], [3.936, 3.769, 6.379], [4.359, 6.471, 11.037], [5.555, 7.382, 2.73], [4.606, 0.958, 1.249], [3.913, 10.997, 11.253], [2.221, 7.673, 11.407], [7.233, 10.121, 4.432]]}}, "structure_relaxed_by_dft": {"cubic_cell_side_angstrom": 12.35, "positions_angstrom": {"N": [[5.567, 3.617, 11.589], [2.23, 3.736, 10.157], [11.815, 11.936, 11.49], [9.47, 5.517, 10.514], [3.992, 3.258, 8.078], [2.643, 5.777, 8.049], [6.74, 3.056, 9.115], [4.69, 5.329, 9.706]], "Si": [[8.004, 4.522, 2.281], [2.493, 1.976, 10.263], [6.268, 1.486, 9.792], [1.72, 2.304, 3.707], [12.175, 3.81, 6.803], [3.332, 9.26, 4.624], [7.416, 9.359, 10.959], [4.002, 2.344, 3.103], [0.39, 6.448, 10.551], [9.773, 3.858, 10.071], [5.897, 0.697, 6.195], [0.098, 11.211, 10.023], [11.611, 2.765, 8.807], [6.184, 2.052, 12.132], [2.747, 6.948, 4.851], [10.452, 1.36, 4.093], [5.918, 7.285, 6.744], [1.812, 3.019, 5.893], [8.591, 0.835, 2.714], [1.279, 6.829, 8.357], [10.616, 10.806, 6.417], [7.093, 4.326, 4.462], [9.985, 2.441, 11.994], [4.185, 1.667, 8.798], [8.147, 2.502, 1.111], [1.415, 9.737, 5.786], [5.698, 10.577, 9.74], [2.742, 10.085, 2.435], [3.839, 6.062, 6.726], [3.328, 6.536, 2.664], [9.659, 1.421, 8.076], [5.364, 9.392, 5.869], [8.242, 9.485, 0.812], [6.599, 7.24, 11.517], [9.554, 6.394, 6.54], [0.358, 11.735, 5.845], [5.417, 2.743, 4.985], [1.994, 8.084, 1.365], [11.884, 6.121, 6.944], [12.248, 8.497, 4.325], [9.223, 11.985, 9.464], [4.75, 4.793, 0.274], [8.298, 3.265, 8.355], [3.236, 4.304, 1.931], [9.373, 11.475, 1.275], [0.599, 4.056, 10.657], [0.892, 3.771, 2.075], [4.335, 10.073, 7.841], [0.787, 0.936, 9.067], [11.051, 10.38, 2.477], [1.709, 0.887, 6.937], [9.206, 8.638, 9.574], [7.804, 5.915, 9.999], [4.619, 10.896, 1.227], [12.276, 2.687, 0.225], [2.0, 9.808, 10.287], [3.872, 12.331, 7.193], [0.758, 11.424, 2.244], [12.033, 8.359, 1.878], [7.495, 12.321, 4.691], [6.686, 6.637, 4.632], [6.526, 5.991, 1.202], [9.008, 7.331, 4.446], [9.456, 0.39, 5.984], [0.487, 6.377, 4.871], [7.07, 12.117, 8.53], [10.38, 6.965, 10.936], [9.778, 6.029, 2.579], [3.321, 4.525, 9.04], [11.703, 4.97, 3.408], [7.987, 7.234, 8.061], [2.863, 0.667, 12.072], [10.127, 9.434, 4.527], [8.757, 4.234, 6.147], [6.103, 4.345, 10.079], [10.692, 3.478, 5.005], [0.277, 0.547, 3.868], [10.124, 0.1, 11.614], [0.59, 0.338, 0.281], [6.341, 9.555, 2.244], [2.127, 9.058, 8.004], [10.639, 10.301, 8.728], [9.993, 7.631, 0.868], [3.946, 3.772, 6.406], [4.378, 6.48, 11.036], [5.534, 7.396, 2.735], [4.616, 0.954, 1.259], [3.868, 11.024, 11.239], [2.244, 7.686, 11.405], [7.098, 10.088, 4.402]]}}, "run_times": ["melt and quenches on learned NEPs in LAMMPS, and an anneal on PET-MAD-S 1.6, 6 runs (97 to 104 atoms): 4,532 to 6,489 s each on 4 vCPUs (AMD EPYC, Intel Xeon).", "r²SCAN+rVV10 relaxation in VASP, 6 runs (97 to 104 atoms): 517 to 2,589 s each on 16 vCPUs (AMD EPYC).", "r²SCAN response to a field in VASP, with no result, 2 runs: 70 to 86 s each on 16 vCPUs (AMD EPYC, Intel Xeon).", "r²SCAN+rVV10 elastic constants in VASP, 6 runs (97 to 104 atoms): 830 to 1,962 s each on 16 vCPUs (AMD EPYC).", "HSE06 levels in VASP, 4 runs (98 to 104 atoms): 149 to 842 s each on 16 vCPUs (AMD EPYC, Intel Xeon).", "r²SCAN optical spectrum in VASP, 4 runs (98 to 104 atoms): 864 to 1,171 s each on 16 vCPUs (AMD EPYC, Intel Xeon).", "r²SCAN response to a field in VASP, 2 runs (98 to 103 atoms): 1,573 to 3,395 s each on 16 vCPUs (AMD EPYC, Intel Xeon).", "r²SCAN+rVV10 force constants in VASP, 2 runs (98 to 103 atoms): 938 to 1,057 s each on 16 vCPUs (AMD EPYC)."]}